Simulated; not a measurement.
{"formula": "CaMoO4", "space_group": "I4_1/a", "property": "electric field gradients and quadrupole couplings", "method": {"name": "r²SCAN", "program": "dft", "known_error": "In our tests on 74 crystals, 83 quadrupole couplings of various elements lay typically 10% from the measured ones, and within 25% four times in five, though small ones can be far off."}, "notes": ["The gradients are for atoms at rest. Vzz is the tensor's principal value of largest size. A coupling is the size of eQVzz/h, for the isotope's tabulated quadrupole moment Q (Stone, IAEA, INDC(NDS)-0833, 2021).", "The remaining notes are on the crystal's structure and ground state.", "In a wide-gap oxide of Ti, V, Nb, Ta, Mo or W, the gap in r²SCAN is typically 0 to 15% below the measured edge of absorption, by our tests."], "caution": "The crystal's structure or ground state is in some doubt; see the notes after the results.", "structure": {"origin_choice": 2, "cell": {"a": 5.226, "c": 11.383}, "sites": [["Ca", "4a", 0, 0.25, 0.125], ["Mo", "4b", 0, 0.25, 0.625], ["O", "16f", 0.1506, 0.0075, 0.7097]], "relaxed_in": "r²SCAN", "starting_structure": "a measured one from the Crystallography Open Database"}, "values": {"sites": {"Ca": {"Vzz_1e21_V_per_m2": -1.24, "asymmetry": 0.0, "isotope": "43Ca", "quadrupole_coupling_size_MHz": 1.23, "highest_NQR_line_MHz": 0.263}, "Mo": {"Vzz_1e21_V_per_m2": 6.52, "asymmetry": 0.0, "isotope": "95Mo", "quadrupole_coupling_size_MHz": 3.47, "highest_NQR_line_MHz": 1.04}, "O": {"Vzz_1e21_V_per_m2": 2.75, "asymmetry": 0.44, "Vzz_axis": "towards a neighbouring Mo", "isotope": "17O", "quadrupole_coupling_size_MHz": 1.7, "highest_NQR_line_MHz": 0.493}}}, "measured": ["The measured quadrupole coupling of its Mo atoms is 2.94 MHz, for ⁹⁵Mo (quoted by Sen et al., The Journal of Physical Chemistry C, 2025)."], "ground_state": {"method": "r²SCAN", "program": "dft", "energy_above_hull_meV_per_atom": 0, "magnetic_order": "none"}, "notes_on_the_results": {"notes": ["By Löwdin's projections, O's p orbital along the axis of Vzz holds 1.54 electrons, and the two across it 1.65 each on average. These counts move charge from anions to cations, so they compare only between sites with like neighbours, and to about 0.03 electron. So small an imbalance says little about the gradient.", "The remaining notes are on the crystal's structure and ground state.", "Learned potentials relaxed some other structures of this formula and put them higher, and DFT didn't calculate them, so one may still be lower."]}, "run_times": {"this_property": ["r²SCAN single point with electric field gradients (12 atoms, 245 k-points): 4 s on 4 vCPUs (AMD EPYC).", "r²SCAN single point (12 atoms, 245 k-points): 5 s on 4 vCPUs (AMD EPYC).", "Together these used 36 vCPU-seconds."]}}